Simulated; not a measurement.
{"material": "Au₂Bi with Pd on 2 of 16 Au sites and Zn on 3 of 8 Bi sites", "family": "alloyed compounds of solder joints and wire bonds", "design": {"compound": "Au2Bi", "pad_additive": "Pd", "pad_percent": 10, "solder_additive": "Zn", "solder_percent": 40}, "formula": "Au14Pd2Bi5Zn3", "started_from": "a measured structure of the plain compound (Zeitschrift für Kristallographie 90, 322, 1935; Crystallography Open Database 9013900)", "space_group_of_that_start": "Fd-3m", "method": "r²SCAN, at 0 K, with the cell and atoms relaxed and without spin–orbit coupling", "check_against_measurements": {"summary": "For plain compounds the change of volume passed its check against diffraction, where differences between two missed by 1.6 percentage points (root mean square, 106 crystals), or 2.1 for those of Fe and Co (19). So did an additive's effect on it in alloys without Fe or Co, missing by 0.8 in 10 series. The heat was compared with calorimetry on 52 crystals, and on 11 additions, whose effects it missed by 3.7 kJ for each mole of atoms, against a bar of 2.5, and the energy above rivals is unchecked.", "properties": {"change of volume": {"bar": "missed, with an error in an additive's effect of 1.01 percentage points in alloys with Fe or Co, the only ones that missed, against a bar of 1 and 1.7 for predicting no change", "least_change_taken_as_resolved": "2.2 percentage points"}, "heat of reaction": {"bar": "missed, with an error in a change of 11 kJ for each mole of atoms, against a bar of 8 and 27 for predicting no change", "least_change_taken_as_resolved": "11.1 kJ/mol of atoms"}}}, "warnings": "The compound is in the lowest of the ordered structures that were tried, which isn't always the one that is known, and it may form only when hot or under pressure. Most measured compounds of Cu, Ni, Fe and Co give out more heat than is calculated, so a positive heat needn't mean that one doesn't form. The rivals are the elements and a list of binary compounds, calculated in the same way, with no solid solutions or ternary compounds. Phonons aren't tested.", "volume_change_on_forming_from_the_solid_elements_percent": -4.47, "heat_of_formation_kJ_per_mole_of_atoms": -3.67, "energy_above_its_rivals_kJ_per_mole_of_atoms": 8.51, "rivals_lowest_mixture_by_shares_of_the_atoms": {"Au": 0.208, "Bi": 0.125, "Au3Zn": 0.5, "PdBi": 0.167}, "largest_move_of_an_atom_on_relaxing_angstrom": 1.04, "largest_strain_of_the_cells_shape_percent": 4.4, "passes_the_test_of_stability": false, "test_of_stability": "On relaxing, no atom moves by over 0.6 Å and the cell's shape strains by at most 12%. The crystal also lies at most 5 kJ for each mole of atoms above its rivals, or, if the compound without additives already lies above its own rivals, at most 5 kJ more than that.", "volume_cubic_angstrom_per_atom": 20.02, "density_g_per_cm3": 14.554, "structure_before_relaxing": {"cell_angstrom": [[7.8366, 0.0, 0.0], [0.0, 7.8366, 0.0], [-3.9183, -3.9183, 7.8366]], "symbols": ["Au", "Au", "Au", "Au", "Bi", "Bi", "Au", "Au", "Au", "Pd", "Bi", "Zn", "Au", "Pd", "Au", "Au", "Bi", "Bi", "Au", "Au", "Au", "Au", "Zn", "Zn"], "fractional_positions": [[0.9375, 0.6875, 0.625], [0.5625, 0.5625, 0.375], [0.6875, 0.9375, 0.625], [0.8125, 0.8125, 0.375], [0.0, 0.0, 0.0], [0.375, 0.875, 0.25], [0.4375, 0.1875, 0.625], [0.0625, 0.0625, 0.375], [0.1875, 0.4375, 0.625], [0.3125, 0.3125, 0.375], [0.5, 0.5, 0.0], [0.875, 0.375, 0.25], [0.6875, 0.9375, 0.125], [0.3125, 0.8125, 0.875], [0.4375, 0.1875, 0.125], [0.5625, 0.0625, 0.875], [0.75, 0.25, 0.5], [0.125, 0.125, 0.75], [0.1875, 0.4375, 0.125], [0.8125, 0.3125, 0.875], [0.9375, 0.6875, 0.125], [0.0625, 0.5625, 0.875], [0.25, 0.75, 0.5], [0.625, 0.625, 0.75]]}, "structure_after_relaxing": {"cell_angstrom": [[8.0985, 0.1539, -0.1057], [0.1535, 7.706, -0.0532], [-4.2309, -3.9866, 7.7834]], "symbols": ["Au", "Au", "Au", "Au", "Bi", "Bi", "Au", "Au", "Au", "Pd", "Bi", "Zn", "Au", "Pd", "Au", "Au", "Bi", "Bi", "Au", "Au", "Au", "Au", "Zn", "Zn"], "fractional_positions": [[0.93994, 0.71093, 0.65364], [0.53977, 0.60121, 0.48023], [0.70949, 0.97519, 0.57553], [0.85171, 0.72106, 0.34721], [-0.00635, -0.00601, -0.00641], [0.37382, 0.88118, 0.24932], [0.46529, 0.24051, 0.65119], [0.09043, 0.02396, 0.39854], [0.17067, 0.4524, 0.59621], [0.27445, 0.2654, 0.33889], [0.51298, 0.50927, 0.01558], [0.94222, 0.37419, 0.26008], [0.7221, 1.04377, 0.13942], [0.34759, 0.81007, 0.91903], [0.42201, 0.23251, 0.1239], [0.52914, -0.03957, 0.77864], [0.74716, 0.28018, 0.48107], [0.15907, 0.08566, 0.7458], [0.18474, 0.51278, 0.17918], [0.82399, 0.29438, 0.9152], [0.86681, 0.69708, 0.05072], [0.06199, 0.50504, 0.85479], [0.22621, 0.71314, 0.49444], [0.54468, 0.61557, 0.75769]]}, "additives_sites": "One ordered arrangement, the lowest that the learned potential PET-MAD found on relaxing candidates. It also gave the starting volume.", "run_times": ["search of arrangements with the learned potential PET-MAD (24 atoms): 79 s on 16 vCPUs (Intel Xeon).", "r²SCAN relaxation of the cell, 2 runs (24 atoms): 2,492 to 2,948 s each on 16 vCPUs (AMD EPYC, Intel Xeon).", "r²SCAN bands in the DFT code (24 atoms): 275 s on 16 vCPUs (Intel Xeon)."]}